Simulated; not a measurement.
{"formula": "Ag2Zn4Al5", "space_group": "Pbam", "property": "relaxed structure and formation energy", "method": {"name": "r²SCAN", "program": "dft", "known_error": "On alloys and other crystals with few anions or none in our tests, it missed measured formation enthalpies by 0.05 eV per atom and volumes by 1.5% on average. Its competing phases and elements may have used any of our builds. Put on one zero, their energies agreed within 0.13 meV per atom in nine of ten, but about one magnetic run in fifty ended in another state."}, "notes": ["A learned potential took the relaxation's first steps, and DFT finished it. No distortion of lower symmetry was looked for, except any that an order of spins or orbitals brings, so the crystal may be unstable against one.", "The hull is built from a list of measured and predicted phases of these elements, in the same method. Most of those were relaxed by a learned potential and then loosely by DFT, which in a few left the potential's cell as it was.", "In our tests the cohesive energies of 22 transition metals missed by 0.4 eV per atom on average, and a compound carries its elements' errors in proportion.", "The states at the Fermi level are averaged over about 0.1 eV.", "A label such as Zn1 counts that element's sites, in the structure's order.", "The formation energy is relative to fcc Ag, hcp Zn and fcc Al.", "Our list of phases has no other structure of this formula, so none was compared."], "structure": {"cell": {"a": 6.129, "b": 14.905, "c": 3.884}, "sites": [["Ag", "4g", 0.0271, 0.2865, 0], ["Zn", "4g", 0.0987, 0.8822, 0], ["Zn", "4g", 0.1975, 0.5466, 0], ["Al", "2b", 0, 0, 0.5], ["Al", "4h", 0.095, 0.4156, 0.5], ["Al", "4h", 0.1956, 0.1765, 0.5]], "relaxed_in": "r²SCAN", "before_relaxation": {"source": "a calculated one from the Alexandria database", "space_group": "Pbam", "cell": {"a": 6.255, "b": 14.964, "c": 3.929}, "sites": [["Ag", "4g", 0.0199, 0.2869, 0], ["Zn", "4g", 0.1052, 0.8828, 0], ["Zn", "4g", 0.1996, 0.5462, 0], ["Al", "2b", 0, 0, 0.5], ["Al", "4h", 0.0927, 0.4158, 0.5], ["Al", "4h", 0.1894, 0.1771, 0.5]]}}, "values": {"formation_energy_eV_per_atom": 0.069, "energy_above_hull_meV_per_atom": 96, "cohesive_energy_eV_per_atom": 2.62, "band_gap_eV": 0.0, "states_at_fermi_level_per_eV_per_atom": 0.27, "unenhanced_sommerfeld_coefficient_mJ_per_K2_per_mol_of_atoms": 0.63, "density_g_per_cm3": 5.73, "volume_Å3_per_atom": 16.13, "magnetic_order": "none", "dimensions_of_bonding": 3, "is_polar": false, "nearest_neighbours_Å": {"Ag–Zn": 2.63, "Zn–Zn": 2.68, "Zn–Al": 2.69, "Ag–Al": 2.74}, "neighbours": {"Ag": "3 Zn (1 at 2.63, 1 at 2.70 and 1 at 2.84 Å), 6 Al (2 at 2.74, 2 at 2.77 and 2 at 2.86 Å) and 2 Ag at 3.25 Å", "Zn1": "2 Ag at 2.63 and 2.70 Å, 2 Zn at 2.68 and 2.75 Å and 6 Al (2 at 2.69, 2 at 2.75 and 2 at 2.79 Å)", "Zn2": "3 Zn (1 at 2.68, 1 at 2.75 and 1 at 2.79 Å), 8 Al (2 at 2.70, 2 at 2.77 and 4 at 2.82 Å) and 1 Ag at 2.84 Å [cuboctahedron]", "Al1": "8 Zn (4 at 2.69 and 4 at 2.77 Å) and 4 Al (2 at 2.78 and 2 at 2.89 Å) [cuboctahedron]", "Al2": "6 Zn (2 at 2.70, 2 at 2.75 and 2 at 2.82 Å), 2 Ag at 2.77 Å and 3 Al (1 at 2.77, 1 at 2.78 and 1 at 2.81 Å)", "Al3": "4 Ag (2 at 2.74 and 2 at 2.86 Å), 4 Zn (2 at 2.79 and 2 at 2.82 Å) and 2 Al at 2.81 and 2.89 Å"}, "lowest_mixture_of_other_formulas": [{"formula": "AgZn2", "space_group": "Fd-3m", "share_of_atoms": 0.545, "formation_energy_eV_per_atom": -0.048, "structure_is_by_analogy": true}, {"formula": "Al", "share_of_atoms": 0.455}], "energy_above_that_mixture_meV_per_atom": 96}, "notes_on_the_results": {"notes": ["No lower state came from starting with parallel spins."]}, "run_times": {"relaxation_and_ground_state": ["The learned potential PET-MAD, first guess at the structure, which DFT may not use (22 atoms): 15 s on 4 vCPUs (AMD EPYC).", "r²SCAN single point, 2 runs (22 atoms): 25 s (100 k-points, light settings) and 35 s (24 k-points, spin-polarised) on 4 vCPUs (Intel Xeon).", "r²SCAN single point, 3 runs (22 atoms): from 8 s (100 k-points, spin-polarised, light settings) to 26 s (264 k-points) on 16 vCPUs, summing to 51 s.", "r²SCAN relaxation, 2 runs (22 atoms, 5 steps): 30 s (112 k-points) and 41 s (264 k-points) on 16 vCPUs (Intel Xeon).", "r²SCAN single point with band energies (22 atoms, 140 k-points, bands at 138 k-points): 30 s on 16 vCPUs (Intel Xeon).", "Together these used 46 vCPU-minutes."]}}